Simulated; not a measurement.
{"formula": "RaAg6F12", "space_group": "R-3m", "property": "refractive index and optical absorption", "method": {"name": "r²SCAN by independent particles, moved to HSE06's gap, without excitons, local fields, phonons or spin–orbit coupling", "program": "dft", "known_error": "We have no test on magnets, and in our tests on 54 other crystals with direct gaps over 1.2 eV, it missed the refractive index measured below the gap by 3% on average."}, "notes": ["The onsets share the error of HSE06's gap. We have no test on such magnets, and in our tests on 44 magnetic insulators of 3d metals HSE06 missed the measured gap by 0.7 eV on average.", "The remaining notes are on the crystal's structure and ground state.", "Nearly all the compounds of Ra from which the hull is built are copies of like elements' compounds, so a missing competing phase is likelier than usual.", "r²SCAN can choose the wrong magnetic order, or give one to a crystal that really has none."], "caution": "Some of these results are doubtful; see the notes after them.", "structure": {"cell": {"a": 11.239, "c": 7.732}, "sites": [["Ag", "18h", 0.1247, 0.8753, 0.6534], ["Ra", "3a", 0, 0, 0], ["F", "18f", 0.2512, 0, 0], ["F", "18h", 0.0833, 0.9167, 0.3268]], "relaxed_in": "r²SCAN", "starting_structure": "a guess, made by putting other elements into another crystal's structure, with its cell estimated from like compounds, by learned potentials and a fit to DFT's volumes"}, "values": {"refractive_index_at_long_wavelengths": 3.9, "electronic_permittivity": 17.7, "refractive_index_at_589_nm": 0.93, "refractive_index_at_589_nm_by_polarisation": {"across c": 0.55, "along c": 1.69}, "birefringence_at_long_wavelengths": 3.383, "birefringence_at_589_nm": 1.231, "abbe_number": null, "onset_of_direct_absorption_at_1_per_μm_eV": 0.79, "onset_above_band_gap_eV": 0.06, "onset_of_direct_absorption_at_10_per_μm_eV": 0.84, "direct_absorption_at_589_nm_per_μm": 34, "efficiency_of_an_ideal_solar_cell_0.5_μm_thick_by_direct_absorption_percent": 23.0}, "ground_state": {"method": "r²SCAN", "program": "dft", "energy_above_hull_meV_per_atom": 10, "magnetic_order": "antiferromagnetic"}, "notes_on_the_results": {"notes": ["Every transition is moved up by 0.50 eV, which makes the least direct gap 0.79 eV, as in HSE06. The band gap in HSE06 is 0.73 eV, and without phonons nothing is absorbed between the two.", "The transition across r²SCAN's least direct gap is weak: its Kane energy 2|p|²/m is 0.03 eV, as a mean over polarisations (0.05 across c and 0.00 along c). No transition at that point up to 3.0 eV higher has a mean Kane energy of 1 eV. But absorption is strong just above that gap, so the transition across the least direct gap doesn't describe the edge.", "Some polarisation reaches 1 per μm at 0.79 eV, and at 2.38 eV all of them do, a spread of 1.59 eV. By axis, it is first reached at 0.79 eV across c and 0.80 eV along c.", "Up to 8 eV, the mean ε₂, smoothed by 0.1 eV, has peaks of 52 at 1.0 eV, 0.39 at 4.0 eV and 1.1 at 6.3 eV.", "Light of 589 nm lies above the direct gap, so the index there is the real part of a complex one, which we haven't tested and which can change fast with the wavelength. The mean index doesn't rise from 656 nm to 486, where it is 1.30 and 0.96, so it has no Abbe number.", "The mean indices, the absorption, its onsets and the efficiency are from n and k averaged over the three principal polarisations, whose permittivities are the eigenvalues of the complex tensor. The electronic permittivity is the mean of those eigenvalues in the static limit, and so needn't be the mean index squared. At 589 nm the three polarisations have indices of 0.46, 0.64 and 1.69, and coefficients 4πk/λ of 51, 51 and 0.56 per μm. The calculated state has less symmetry than the space group, so the principal polarisations aren't those that the space group singles out, and this spectrum is that of one domain. A figure across c is from ε averaged over that plane. The onsets that are given for single polarisations are for linear ones, which needn't be these. Where the polarisations differ much, a real film or powder can be far from their mean, depending on its grains' size and orientation. For the first polarisation, ε₁ is negative, and a flat face would reflect 77% of the light, so the coefficient says how fast light dies away inside the crystal, and not how much of a beam is absorbed. For the second polarisation, ε₁ is negative, and a flat face would reflect 69% of the light, so the coefficient says how fast light dies away inside the crystal, and not how much of a beam is absorbed. Strong transitions at lower photon energies push at least one polarisation's ε₁ near or below zero there. Local fields and those transitions' lifetimes would move and weaken that resonance, so the values at this wavelength are only rough.", "Sunlight (AM1.5G) offers 58.7 mA/cm² above the band gap of 0.73 eV, of which a film 500 nm thick on a mirror, with no reflection at its front, absorbs 55.0 by direct transitions. With only the radiative loss of a perfect absorber with that gap, a film's efficiency would be 23.0%. That is as uncertain as the absorption near the edge.", "The shift exceeds the gap that it corrects, so the strength of the absorption near the edge is uncertain. Where that absorption is strong, the index is uncertain too, even at long wavelengths. In a magnet one shift for all transitions is crude, and those within an ion's own shell, which colour many such crystals, are missing. Its magnetic order, with its orbitals, has less symmetry than the given structure, and so adds to any difference between polarisations. Domains, or warmth, would average that part out.", "The order of its spins splits polarisations that the given structure makes alike, so the spread of the onsets is unsure, and the birefringence may owe something to that order.", "The remaining notes are on the crystal's structure and ground state.", "In its magnetic order, a distortion strains the crystal by up to 0.4% and shifts atoms by up to 0.03 Å, which is averaged out in the structure that is given.", "The ground state's band edges weren't searched for again with spin–orbit coupling, so its gap with that may be too wide.", "Without a U, the gap in r²SCAN of a compound with moments on an open d shell can be several times too narrow."]}, "run_times": {"this_property": ["HSE06 single point with band energies, 3 runs (38 atoms, 8 k-points, spin-polarised): from 2.5 min (bands at 3 k-points) to 4.1 min (bands at 5 k-points) on 32 vCPUs (Intel Xeon), summing to 9.8 min.", "PBEsol+U single point, 2 runs (38 atoms, 6 k-points, spin-polarised): 43 to 56 s each on 4 vCPUs (Intel Xeon).", "PBEsol+U search for the lowest filling of the orbitals (38 atoms, 6 k-points, spin-polarised, light settings): 34 s on 4 vCPUs (Intel Xeon).", "r²SCAN single point with independent-particle optics, 2 runs (38 atoms, 216 k-points, spin-polarised): 4.6 min (1 k-point for the optics, 54 empty bands) and 2.5 h (128 empty bands, k·p interpolation between the k-points) on 16 vCPUs (Intel Xeon).", "Together these used 47 vCPU-hours."]}}